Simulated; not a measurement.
{"formula": "HfTe2", "space_group": "P-3m1", "property": "electron–phonon coupling and superconductivity", "method": {"name": "An attempt at harmonic phonons and their coupling to the electrons by linear response in PBEsol, with spin–orbit coupling, and then at the isotropic Eliashberg equations, with an assumed μ* of 0.13, the conventional value (arXiv:cond-mat/9604124), which we take at the phonons' root mean square energy", "program": "dft"}, "notes": ["The second relaxation and the linear response have no dispersion forces.", "The second relaxation has no spin–orbit coupling.", "It's in PBEsol since the DFT code's linear response in r²SCAN doesn't take spin–orbit coupling."], "caution": "Some of these results are doubtful; see the notes after them.", "structure": {"cell": {"a": 3.977, "c": 6.758}, "sites": [["Hf", "1a", 0, 0, 0], ["Te", "2d", "1/3", "2/3", 0.2579]], "relaxed_in": "r²SCAN+rVV10", "starting_structure": "a calculated one from the Materials Project"}, "values": {"electron_phonon_coupling_lambda": null, "superconducting_temperature_K": null}, "ground_state": {"method": "r²SCAN+rVV10", "program": "dft", "energy_above_hull_meV_per_atom": 0, "magnetic_order": "none"}, "notes_on_the_results": {"notes": ["No value is given. The run for the linear response has 2.9 times as many states at the Fermi level as the ground state's, so its coupling could be that of another state. Relaxed again, its volume is 6.7% smaller.", "The run's numbers follow all the same. They may be far off.", "The DFT code relaxed the crystal again in PBEsol, where its volume is 6.7% smaller. Linear response gave its harmonic phonons and their coupling to the electrons, with spin–orbit coupling, on a mesh that stands for a supercell 12 Å wide. The electrons' smearing of 0.4 eV, with which the phonons were calculated, can hide a weak charge-density wave. For the sums over the Fermi surface, the phonons and their coupling were interpolated onto a much denser mesh.", "Coupling: λ = 0.34, with 0.35 states per eV per atom at PBEsol's Fermi level. The density of states is averaged over much less than 0.1 eV, and a mean over that range differs from it. The phonons that couple have a logarithmic mean of 10.6 meV and a root mean square of 12.6 meV, so λ⟨ω²⟩ = 54 meV². That product goes inversely as the mass of the atoms that move, so it weighs light atoms most, and compares the strength of scattering only between crystals of like masses. The highest phonon is 23.2 meV.", "Phonons under 12.4 meV give half of λ. By wavevector, the 19% of the zone that couples most strongly gives half. The three lowest of the 9 branches give 28%. By the atoms that move, Hf gives 0.12 and Te gives 0.22.", "Transition: the isotropic Eliashberg equations give none down to 0.1 K with an assumed repulsion of μ* = 0.13, and 0.15 K with 0.10.", "The coupling makes the electrons 1 + λ = 1.34 times as heavy, and with that their heat capacity over the temperature is γ = 3.36 mJ/(mol K²) per formula unit. The bands alone give a plasma energy of E = 2.8 eV and a Fermi speed of v = 0.50 × 10⁶ m/s, in the mean over directions. With no isotropic transition, no gap, penetration depth or coherence length is given.", "With an eighth of the points on the mesh for the Fermi surface, λ comes out 3% lower. The density of states on the mesh for the Fermi surface is 4% below the converged one, so λ is probably about as much too low. The figure that is given for the states at the Fermi level is the converged one, and not the mesh's. The phonons' own mesh wasn't refined. At q = (0.5, 0, 0) and q = (0.5, 0, 0.5) in the reciprocal axes of the cell that is given, where a distortion would double the primitive cell, the phonons are merely interpolated, so an instability there could be missed.", "The remaining notes are on the crystal's structure and ground state.", "Spin–orbit coupling takes the ground state's density of states at the Fermi level from 0.12 to 0.21 per eV per atom."], "on_the_method": {"known_error": "In our tests on 11 heavy superconductors it gave 0.4 to 3.4 times the measured transition temperatures, and typically 0.8 times. Those runs had passed the checks that this one failed."}}, "run_times": {"this_property": ["PBEsol single point (3 atoms, 144 k-points): 5 s on 4 vCPUs (AMD EPYC).", "PBEsol relaxation (3 atoms, 450 k-points, 7 steps): 10 s on 4 vCPUs (AMD EPYC).", "PBEsol relaxation (3 atoms, 2,890 k-points, 6 steps): 14 s on 16 vCPUs (AMD EPYC).", "PBEsol+SOC DFPT electron–phonon coupling with its ground state, Boltzmann resistivity and Eliashberg equations (3 atoms, 486 k-points, 18-point q-mesh, 18,000-point fine k- and q-mesh): 42 min on 60 vCPUs (Intel Xeon).", "Together these used 42 vCPU-hours."]}}